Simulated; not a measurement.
{"formula": "Na2SrCeTe4", "space_group": "P2/m", "property": "refractive index and optical absorption", "method": {"name": "r²SCAN+rVV10 by independent particles, moved to HSE06's gap, without excitons, local fields, phonons or spin–orbit coupling", "program": "dft", "known_error": "In our tests on 54 crystals with direct gaps over 1.2 eV, it missed the refractive index measured below the gap by 3% on average, while Abbe numbers were about a quarter too high, and absorption near the edge was often only half the measured."}, "notes": ["The onsets share the error of HSE06's gap. In our three tests on gaps that end in an empty f level, HSE06 without spin–orbit coupling lay 0 to 1.1 eV above the measured optical gap.", "Coordinates of k are in the reciprocal axes of the conventional cell.", "The remaining notes are on the crystal's structure and ground state.", "r²SCAN leaves the 4f electron of trivalent Ce at the Fermi level, which can make an insulator a metal. A partly filled 4f shell has several states in r²SCAN, and a calculation can end in one that is up to 0.1 eV per atom above the lowest.", "Without spin–orbit coupling, a narrow gap in r²SCAN+rVV10 of a compound of Sb, Te, Hg or Tl can be too wide as well as too narrow.", "With spin–orbit coupling a gap in r²SCAN+rVV10 is usually too narrow, so it needn't be nearer the real one than the gap without."], "caution": "Some of these results are doubtful; see the notes after them.", "values": {"refractive_index_at_long_wavelengths": 2.68, "electronic_permittivity": 7.19, "refractive_index_at_589_nm": 3.07, "refractive_index_at_589_nm_by_polarisation": {"nearly perpendicular to the ab plane": 2.82, "along b": 3.19, "at 5° from a": 3.22}, "birefringence_at_long_wavelengths": 0.233, "birefringence_at_589_nm": 0.407, "abbe_number": null, "onset_of_direct_absorption_at_1_per_μm_eV": 1.52, "onset_above_band_gap_eV": 0.38, "onset_of_direct_absorption_at_10_per_μm_eV": 1.85, "direct_absorption_at_589_nm_per_μm": 27, "efficiency_of_an_ideal_solar_cell_0.5_μm_thick_by_direct_absorption_percent": 22.7}, "structure": {"cell": {"a": 7.798, "b": 4.583, "c": 7.937, "beta": 109.47}, "sites": [["Na", "1a", 0, 0, 0], ["Na", "1f", 0, 0.5, 0.5], ["Sr", "1e", 0.5, 0.5, 0], ["Ce", "1g", 0.5, 0, 0.5], ["Te", "2m", 0.2557, 0, 0.7324], ["Te", "2n", 0.2608, 0.5, 0.2689]], "relaxed_in": "r²SCAN+rVV10", "starting_structure": "a calculated one from the Alexandria database"}, "ground_state": {"method": "r²SCAN+rVV10", "program": "dft", "energy_above_hull_meV_per_atom": 49, "magnetic_order": "none"}, "notes_on_the_results": {"notes": ["Every transition is moved up by 0.79 eV, which makes the least direct gap 1.38 eV, as in HSE06. The band gap in HSE06 is 1.13 eV, and without phonons nothing is absorbed between the two.", "The transition across r²SCAN+rVV10's least direct gap, at a point near k = (0.17, 0.05, −0.28), is forbidden or nearly so: its Kane energy 2|p|²/m is under 0.01 eV. The first transition at that point whose mean Kane energy is 1 eV or more lies 2.49 eV higher.", "Some polarisation reaches 1 per μm at 1.50 eV, and at 1.58 eV all of them do, a spread of 0.08 eV. The first polarisation lies along b and the last at 42° from a, 90° apart.", "Up to 8 eV, the mean ε₂, smoothed by 0.1 eV, has peaks of 7.2 at 2.1 eV, 6.8 at 4.2 eV and 8.3 at 6.6 eV.", "Light of 589 nm lies above the direct gap, so the index there is the real part of a complex one, which we haven't tested and which can change fast with the wavelength. The mean index doesn't rise from 656 nm to 486, where it is 3.52 and 2.55, so it has no Abbe number.", "Sunlight (AM1.5G) offers 43.1 mA/cm² above the band gap of 1.13 eV, of which a film 500 nm thick on a mirror, with no reflection at its front, absorbs 29.6 by direct transitions. With only the radiative loss of a perfect absorber with that gap, a film's efficiency would be 22.7%. That is as uncertain as the absorption near the edge.", "The shift exceeds the gap that it corrects, so the strength of the absorption near the edge is uncertain. If p, d or f levels of Te form a band edge, spin–orbit coupling mixes them, which can brighten a weak or forbidden transition, though not one that parity forbids, and can shrink the spread between polarisations. r²SCAN+rVV10 misplaces the f levels of Ce, so the transitions from or to them are unreliable.", "Spin–orbit coupling, which is left out, narrows the least direct gap by 0.26 eV, and may move the onsets by as much. A solar cell's efficiency could be far from this one.", "The remaining notes are on the crystal's structure and ground state.", "Its Ce comes out tetravalent, with no moment, which is doubtful in a compound without N, O, F or Cl: in our tests Ce was trivalent in all 30 such compounds that had a gap and a measured structure, though most of their formulas ask for that. So the real crystal, if it exists, may have moments on Ce, and then a narrower gap or none, whatever the method's usual error."]}, "run_times": {"this_property": ["HSE06 single point with band energies (8 atoms, 54 k-points, bands at 10 k-points): 2.9 min on 16 vCPUs (Intel Xeon).", "r²SCAN+rVV10 single point with independent-particle optics (8 atoms, 120 k-points, 60-point k-mesh for the optics, 116 bands, k·p interpolation between the k-points): 1.7 min on 4 vCPUs (Intel Xeon).", "r²SCAN+rVV10 single point with independent-particle optics (8 atoms, 120 k-points, 1 k-point for the optics, 31 empty bands): 64 s on 4 vCPUs (Intel Xeon).", "Together these used 58 vCPU-minutes."]}}